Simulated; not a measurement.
{"formula": "CuGaTe2", "space_group": "I-42d", "property": "an insulator's quasiparticle gap, as photoemission measures it", "method": {"name": "G₀W₀, starting from the crystal as relaxed in r²SCAN+rVV10", "program": "dft", "settings": {"start": "PBE"}, "as_run": ["G₀W₀ from PBE, by the DFT code, on the structure that r²SCAN+rVV10 relaxed in the DFT code, with the screening's full dependence on frequency and without spin–orbit coupling or phonons."], "by_quantity": ["band gap, least direct gap: G₀W₀ from PBE"], "in_general": "One step of many-body perturbation theory corrects a starting functional's band edges for screened exchange and correlation. Excitons, phonons and spin–orbit coupling, which usually lower absorption edges, are left out. Started from r²SCAN it averaged 0.1 eV above 24 simple solids' measured gaps, and started from HSE06 0.3, scattering by 0.2. Those tests extrapolated the basis, where this calculation takes the DFT code's correction for it, and their errors needn't hold where compact d or f levels form a band edge. The DFT code calculates the quasiparticle levels. Our own scripts extrapolate them in k-points, apply the DFT code's correction for the incomplete basis, interpolate the corrections onto the crystal's denser bands, and for heavy atoms may estimate spin–orbit coupling from its effect in r²SCAN.", "caveats": ["One step of GW depends on its start. From PBE it usually leaves gaps too narrow, most with shallow filled d levels, or where it more than doubles PBE's gap."]}, "notes": ["G₀W₀ from PBE, by the DFT code, on the structure that r²SCAN+rVV10 relaxed in the DFT code, with the screening's full dependence on frequency and without spin–orbit coupling or phonons."], "caution": "Some of these results are doubtful; see the notes after them.", "structure": {"cell": {"a": 5.998, "c": 11.964}, "sites": [["Cu", "4a", 0, 0, 0], ["Ga", "4b", 0, 0, 0.5], ["Te", "8d", 0.2383, 0.25, 0.125]], "relaxed_in": "r²SCAN+rVV10", "starting_structure": "a calculated one from the Materials Project"}, "values": {"band_gap_by_G₀W₀_from_PBE_in_eV": 1.24, "least_direct_gap_by_G₀W₀_from_PBE_in_eV": 1.24, "excess_of_the_least_direct_gap_over_the_band_gap_by_G₀W₀_from_PBE_in_eV": 0}, "notes_on_the_results": {"notes": ["Band gap by G₀W₀: 1.24 eV, direct, at Γ.", "In PBE, G₀W₀'s two edge states lie 0.41 eV apart. With bare exact exchange in place of PBE's exchange and correlation they would lie 7.5 eV apart, so screening takes back 6.2 eV. The quasiparticles' weights Z are 0.70 at the top and 0.74 at the bottom.", "Convergence: 75 k-points, with the screening and the empty bands cut off at 100 eV, give an unconverged 1.00 eV between the final edge states. Extrapolating the mesh, from 32 and 75 points, changes that by +0.04 eV. The DFT code's own correction for the incomplete basis, taken from two further runs on that finer mesh, one without it and one with it and with the program's own choice of bands and screening cutoff, changes those states' separation by +0.19 eV. The numerical error is about ±0.25 eV, mostly from the basis. That error's share from the basis isn't measured for this crystal, but is taken as 40% of the correction, and at least 0.25 eV.", "The compact d levels of Cu converge very slowly with the basis in GW, so where they form a band edge, the gap rests on the DFT code's correction for that basis, and may be off by a few tenths of an eV. Spin–orbit coupling narrows r²SCAN's gap by 0.18 eV."], "on_the_method": {"caveats": ["The compact d levels of Cu converge very slowly with the basis in GW, so where they form a band edge, the gap rests on the DFT code's correction for that basis, and may be off by a few tenths of an eV.", "The numerical error is about ±0.25 eV, mostly from the basis. That error's share from the basis isn't measured for this crystal, but is taken as 40% of the correction, and at least 0.25 eV."], "uncertainty_of_the_calculation": {"band gap": "0.25 eV"}}}, "run_times": {"this_calculation": ["G₀W₀@PBE quasiparticle energies with their ground state (8 atoms, 32 k-points, 553 bands, 100 eV screening cutoff): 5.3 min on 4 vCPUs (AMD EPYC).", "G₀W₀@PBE quasiparticle energies with their ground state (8 atoms, 75 k-points, 553 bands, 100 eV screening cutoff): 7.0 min on 16 vCPUs (AMD EPYC).", "G₀W₀@PBE quasiparticle energies without the basis correction, with their ground state (8 atoms, 75 k-points, 553 bands, 100 eV screening cutoff): 2.8 min on 16 vCPUs (Intel Xeon).", "G₀W₀@PBE quasiparticle energies with the basis correction, with their ground state (8 atoms, 75 k-points, 353 bands, 100 eV screening cutoff): 2.9 min on 16 vCPUs (Intel Xeon).", "r²SCAN+rVV10 single point with band energies (8 atoms, 147 k-points, bands at 11 k-points): 8 s on 4 vCPUs (AMD EPYC).", "r²SCAN single point, 2 runs (8 atoms): 7 s (75 k-points) and 12 s (200 k-points) on 4 vCPUs (AMD EPYC).", "r²SCAN single point with band energies, 2 runs (8 atoms, 147 k-points): 9 s (bands at 3 k-points) and 21 s (bands at 70 k-points) on 4 vCPUs (AMD EPYC).", "r²SCAN+SOC single point with band energies (8 atoms, 75 k-points, with a search for the band edges over many further k-points): 10 s on 16 vCPUs (AMD EPYC).", "Together these used 3.8 vCPU-hours."]}}